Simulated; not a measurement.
{"formula": "La2ScAg", "space_group": "Imm2", "property": "Bader charges", "method": {"name": "r²SCAN, with Bader's analysis of an all-electron density by linearised augmented plane waves (LAPW), on the structure that was relaxed by PAW", "program": "The DFT code, after a first analysis in the DFT code", "known_error": "LAPW is used since a first analysis by PAW showed a very flat density between the atoms. There a small change of the density can create, remove or multiply the electrons outside the atoms, and the DFT code warns that even a small error or strain can change an atom's charge by over 1 e. We give no figure for LAPW's own error, and these values are for one functional, one volume and one k-mesh, and for its default basis. A larger basis can still change or remove a faint maximum."}, "notes": ["Sites are numbered by element in the order of the structure's list, and are given only where an element's atoms differ by 0.05 e or more.", "A Bader charge is not an oxidation state: in a salt it's usually smaller, and in an alloy it also counts how the atoms share the space.", "Our own script averages the atoms' charges, and gives any maximum of the density on a bond between two like atoms of a non-metal or metalloid to those atoms.", "Electrons between the atoms, as in an electride, count as an atom's unless the density has a maximum there."], "structure": {"cell": {"a": 3.71, "b": 5.483, "c": 11.455}, "sites": [["La", "2a", 0, 0, 0], ["La", "2b", 0, 0.5, 0.2134], ["Sc", "2a", 0, 0, 0.4292], ["Ag", "2b", 0, 0.5, 0.7436]], "relaxed_in": "r²SCAN", "starting_structure": "a calculated one from the Alexandria database"}, "values": {"mean_charges_e": {"La": 0.6, "Sc": 0.51, "Ag": -1.7}, "charges_of_unlike_sites_e": {"La1": 0.41, "La2": 0.79}, "mean_basin_volumes_Å3": {"La": 30.6, "Sc": 22.2, "Ag": 33.0}, "electrons_outside_the_atoms_per_formula_unit": 0.02}, "ground_state": {"method": "r²SCAN", "program": "dft", "energy_above_hull_meV_per_atom": null, "magnetic_order": null}, "notes_on_the_results": {"notes": ["The density has maxima away from the nuclei, whose 0.02 electrons per formula unit belong to no atom.", "The cell's one such maximum is faint: on the way to a nearby nucleus the density falls by only 0.0079%. The charges of a formula unit's atoms add up to the electrons outside the atoms, and so depend on it too.", "A run by PAW on the same build, with a cutoff of 700 eV, has 0.02 electrons per formula unit outside the atoms, and the same charges within 0.01 e."]}, "run_times": {"this_property": ["r²SCAN single point with Bader charges (4 atoms, 1,728 k-points): 89 s on 4 vCPUs (Intel Xeon).", "r²SCAN all-electron LAPW single point with Bader charges (4 atoms, 1,728 k-points): 4.1 min on 4 vCPUs (Intel Xeon).", "r²SCAN single point with Bader charges (4 atoms, 1,728 k-points, 700 eV cutoff): 99 s on 4 vCPUs (Intel Xeon).", "Together these used 29 vCPU-minutes."]}}